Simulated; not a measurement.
{"formula": "Ni3Pt", "space_group": "Pmm2", "property": "plasma frequency and Fermi velocity", "method": {"name": "r²SCAN", "program": "The DFT code and BoltzTraP2 26.3.1", "known_error": "In our tests on 28 metals, its plasma frequencies missed the measured ones by 13% in the median and were mostly too high, most of all in the magnets Fe and FeSn, at 1.7 and 2.6 times the measured."}, "notes": ["BoltzTraP2 interpolated the bands from 648 irreducible k-points. The sums over the Fermi surface are at 300 K, without spin–orbit coupling. The plasma frequency is Drude's, unscreened. All electrons are taken to have one mean free path λ, which isn't calculated. Correlations that make electrons heavier are left out.", "These are the figures of the magnetic order that is given, and can change much with that order.", "The remaining notes are on the crystal's structure and ground state.", "r²SCAN can give a metal moments that are too large, or that the real one lacks, and can choose the wrong order."], "structure": {"cell": {"a": 2.632, "b": 4.171, "c": 4.373}, "sites": [["Ni", "1a", 0, 0, 0], ["Ni", "1b", 0, 0.5, 0.3382], ["Ni", "1c", 0.5, 0, 0.49], ["Pt", "1d", 0.5, 0.5, 0.8375]], "relaxed_in": "r²SCAN", "starting_structure": "a calculated one from the Alexandria database"}, "values": {"plasma_frequency_eV": 5.68, "rms_fermi_velocity_1e5_m_per_s": 3.59, "resistivity_times_mean_free_path_1e-16_ohm_m2": 7.17, "lowest_plasma_frequency_eV": 5.24, "highest_plasma_frequency_eV": 6.28, "resistivity_times_mean_free_path_along_best_axis_1e-16_ohm_m2": 5.76, "resistivity_times_mean_free_path_along_worst_axis_1e-16_ohm_m2": 8.22, "spin_polarisation_of_current_percent": 36}, "ground_state": {"method": "r²SCAN", "program": "dft", "energy_above_hull_meV_per_atom": 81, "magnetic_order": "ferromagnetic"}, "notes_on_the_results": {"notes": ["The plasma frequency is 6.28 eV along a, 5.46 along c and 5.24 along b, with a root mean square of 5.68.", "The resistivity times λ is 5.76 × 10⁻¹⁶ Ω m² along a, 8.12 along b and 8.22 along c, with a harmonic mean of 7.17.", "The mean plasma frequency is 4.69 eV for the majority spin and 3.20 eV for the minority spin, which add in squares. In these sums the two spins have 0.16 and 1.00 states per eV and atom, with root-mean-square velocities of 8.03 and 2.17 × 10⁵ m/s. With one relaxation time, the current's spin polarisation is 36%, in favour of the majority spin.", "The remaining notes are on the crystal's structure and ground state.", "The crystal lies 81 meV per atom above another structure of this formula, one from the Materials Project in space group Pm-3m."]}, "run_times": {"this_property": ["r²SCAN single point with band energies, 3 runs (4 atoms, 4,356 k-points, spin-polarised): from 33 s (bands at 252 k-points) to 37 s (bands at 648 k-points) on 16 vCPUs (AMD EPYC), summing to 1.7 min.", "BoltzTraP2, band interpolation and Boltzmann transport, 2 runs (4 atoms, 15 bands): 26 s (648 irreducible k-points) and 28 s (252 irreducible k-points) on 4 vCPUs (AMD EPYC).", "Together these used 31 vCPU-minutes."]}}